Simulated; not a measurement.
{"formula": "Sr5LaAg6", "space_group": "Immm", "property": "Bader charges", "method": {"name": "r²SCAN, with Bader's analysis of the density", "program": "our DFT code", "known_error": "In our tests on over 100 crystals, our DFT code's and VASP's mean charges of an element differed by 0.01 e in the median, and by about 0.3 e at most, in perchlorates, where our DFT code's match a calculation with all the electrons."}, "notes": ["A Bader charge is not an oxidation state: in a salt it's usually smaller, and in an alloy it also counts how the atoms share the space.", "Our own script averages the atoms' charges, and gives any maximum of the density on a bond between two like atoms of a non-metal or metalloid to those atoms.", "Electrons between the atoms, as in an electride, count as an atom's unless the density has a maximum there."], "structure": {"cell": {"a": 5.506, "b": 7.709, "c": 16.494}, "sites": [["Sr", "2a", 0, 0, 0], ["Sr", "4i", 0, 0, 0.3291], ["Sr", "4j", 0.5, 0, 0.1632], ["La", "2d", 0.5, 0, 0.5], ["Ag", "4h", 0, 0.2266, 0.5], ["Ag", "8l", 0, 0.2601, 0.1613]], "relaxed_in": "r²SCAN", "starting_structure": "a calculated one from the Alexandria database"}, "values": {"mean_charges_e": {"Sr": 1.29, "La": 1.31, "Ag": -1.29}, "mean_basin_volumes_Å3": {"Sr": 21.3, "La": 25.6, "Ag": 36.3}}, "ground_state": {"method": "r²SCAN", "program": "our DFT code", "energy_above_hull_meV_per_atom": 48, "magnetic_order": "none"}, "run_times": {"this_property": ["Our DFT code, r²SCAN single point with Bader charges (12 atoms, 243 k-points): 23 s on 16 vCPUs (Intel Xeon)."]}}